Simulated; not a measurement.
{"formula": "YMg2Sn3", "space_group": "Cmmm", "property": "plasma frequency and Fermi velocity", "method": {"name": "r²SCAN", "program": "The DFT code and BoltzTraP2 26.3.1", "known_error": "In our tests on 28 metals, its plasma frequencies missed the measured ones by 13% in the median and were mostly too high, most of all in the magnets Fe and FeSn, at 1.7 and 2.6 times the measured."}, "notes": ["BoltzTraP2 interpolated the bands from 4340 irreducible k-points. The sums over the Fermi surface are at 300 K, without spin–orbit coupling. The plasma frequency is Drude's, unscreened. All electrons are taken to have one mean free path λ, which isn't calculated. Correlations that make electrons heavier are left out."], "structure": {"cell": {"a": 4.687, "b": 14.37, "c": 4.317}, "sites": [["Y", "2a", 0, 0, 0], ["Mg", "4i", 0, 0.3286, 0], ["Sn", "2c", 0.5, 0, 0.5], ["Sn", "4j", 0, 0.1705, 0.5]], "relaxed_in": "r²SCAN", "starting_structure": "a calculated one from the Alexandria database"}, "values": {"plasma_frequency_eV": 6.15, "rms_fermi_velocity_1e5_m_per_s": 9.56, "resistivity_times_mean_free_path_1e-16_ohm_m2": 13.1, "lowest_plasma_frequency_eV": 5.16, "highest_plasma_frequency_eV": 6.65, "resistivity_times_mean_free_path_along_best_axis_1e-16_ohm_m2": 11.8, "resistivity_times_mean_free_path_along_worst_axis_1e-16_ohm_m2": 16.3}, "ground_state": {"method": "r²SCAN", "program": "dft", "energy_above_hull_meV_per_atom": 84, "magnetic_order": "none"}, "notes_on_the_results": {"notes": ["The plasma frequency is 6.65 eV along a, 6.53 along b and 5.16 along c, with a root mean square of 6.15. On their own k-mesh, these sums have 0.38 states per eV and atom at the Fermi level.", "The resistivity times λ is 11.8 × 10⁻¹⁶ Ω m² along a, 12.2 along b and 16.3 along c, with a harmonic mean of 13.1."]}, "run_times": {"this_property": ["r²SCAN single point with band energies (6 atoms, 288 k-points, bands at 98 k-points): 20 s on 4 vCPUs (AMD EPYC).", "r²SCAN single point with band energies, 9 runs (6 atoms, 288 k-points): from 6 s (bands at 261 k-points) to 24 s (bands at 2,170 k-points) on 16 vCPUs, summing to 1.9 min.", "BoltzTraP2, band interpolation and Boltzmann transport, 4 runs (6 atoms): from 9 s (5 bands, 98 irreducible k-points) to 20 s (6 bands, 1,620 irreducible k-points) on 4 vCPUs (AMD EPYC), summing to 51 s.", "BoltzTraP2, band interpolation and Boltzmann transport (6 atoms, 6 bands, 4,340 irreducible k-points): 62 s on 32 vCPUs (AMD EPYC).", "Together these used 68 vCPU-minutes."]}}